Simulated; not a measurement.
{"material": "amorphous C₇₂Si₂₀H₈ at 2.715 g/cm³", "nominal_atomic_percent": {"C": 72.0, "H": 8.0, "Si": 20.0}, "how_its_cells_were_made": "Learned potentials (NEPs) cooled 6 melts of about 106 atoms (starting temperature 4000 K) at 8.8 to 140 K/ps, at the stated density. Of several coolings of each, the amorphous one of lowest energy was annealed by the learned potential PET-MAD. The amorphous ones were 3 from NEP89. VASP, in r²SCAN+rVV10 without spin, then relaxed each glass's atoms at 0 K. Springs hindered gas molecules from forming while it was hot. The density is an input. So fast a quench leaves far more dangling bonds than a real film has, and the composition may really crystallise or unmix.", "cell": "Number 2 of 3. One cell's values scatter about the glass's.", "atoms_in_the_cell": {"C": 78, "H": 10, "Si": 21}, "structure": {"method": "A learned potential's quench, last relaxed in r²SCAN+rVV10 by our DFT code.", "cubic_cell_side_angstrom": 9.795, "positions_angstrom": {"C": [[7.16, 9.13, 5.67], [9.46, 5.75, 1.52], [0.16, 8.11, 7.19], [4.5, 9.54, 8.05], [1.17, 4.36, 9.1], [4.82, 8.65, 4.9], [4.53, 6.43, 3.59], [9.55, 9.23, 6.37], [5.16, 5.81, 2.32], [7.22, 6.02, 8.18], [7.35, 5.04, 7.09], [4.49, 1.45, 3.12], [5.32, 6.78, 6.95], [0.63, 6.86, 0.97], [6.44, 2.94, 0.22], [5.08, 9.65, 0.61], [6.32, 8.04, 8.96], [9.48, 9.26, 9.3], [7.38, 6.73, 2.78], [9.56, 5.3, 3.68], [5.45, 9.13, 9.08], [5.18, 2.73, 1.05], [6.03, 0.35, 1.61], [0.95, 5.76, 8.59], [4.42, 1.15, 7.47], [8.11, 9.66, 6.6], [9.57, 9.2, 0.94], [9.18, 3.36, 2.25], [4.72, 2.29, 8.51], [7.04, 9.36, 2.06], [0.97, 7.97, 4.26], [0.97, 5.54, 4.6], [6.8, 2.45, 2.87], [7.66, 8.37, 4.59], [0.83, 6.86, 5.16], [9.32, 1.92, 9.47], [2.36, 5.28, 4.01], [5.37, 7.56, 4.14], [2.03, 1.37, 7.67], [7.98, 0.76, 7.67], [5.64, 1.75, 2.19], [3.1, 1.03, 6.68], [8.47, 5.17, 0.46], [9.0, 0.74, 8.75], [2.77, 8.71, 2.48], [7.88, 1.59, 3.54], [6.29, 7.07, 7.87], [7.12, 7.41, 0.22], [9.64, 7.84, 3.06], [5.77, 9.43, 5.66], [4.3, 5.2, 9.56], [7.67, 6.14, 9.5], [0.09, 8.09, 8.59], [3.01, 6.56, 3.46], [7.06, 1.93, 7.57], [6.78, 7.5, 3.95], [0.6, 6.92, 9.28], [4.13, 2.12, 0.11], [1.81, 2.16, 2.22], [1.3, 0.6, 5.03], [8.21, 0.2, 2.86], [0.13, 8.08, 1.63], [8.91, 6.47, 2.87], [9.18, 0.46, 1.79], [7.04, 7.85, 1.63], [2.51, 8.07, 3.87], [0.88, 5.79, 7.22], [8.85, 8.93, 3.85], [9.12, 2.55, 3.61], [0.26, 9.22, 4.87], [6.59, 5.37, 2.61], [0.22, 4.59, 2.38], [0.63, 6.98, 6.52], [6.22, 2.39, 8.77], [3.8, 0.68, 0.53], [3.37, 8.9, 4.9], [3.75, 6.64, 0.08], [2.7, 0.18, 5.55]], "H": [[2.05, 8.66, 9.17], [4.45, 7.42, 6.83], [1.68, 4.31, 0.27], [3.89, 8.63, 2.47], [4.63, 5.66, 4.38], [3.45, 7.21, 9.0], [5.4, 5.3, 9.47], [7.8, 5.64, 6.27], [7.6, 1.35, 4.58], [3.17, 2.65, 0.19]], "Si": [[4.26, 4.39, 1.45], [5.75, 1.38, 6.27], [2.06, 3.29, 7.79], [2.49, 7.02, 1.55], [2.12, 4.06, 2.41], [8.31, 3.38, 7.03], [0.19, 1.98, 1.34], [1.14, 2.08, 3.97], [0.41, 1.19, 6.76], [9.21, 3.75, 9.12], [3.05, 0.78, 2.2], [8.63, 3.97, 4.69], [5.61, 5.03, 6.32], [2.83, 0.05, 8.86], [5.18, 7.33, 1.1], [2.79, 3.67, 4.95], [4.17, 4.09, 7.97], [7.48, 3.87, 1.57], [6.42, 4.12, 4.06], [0.76, 4.36, 6.14], [4.75, 2.52, 4.53]]}}, "density": {"method": "It's an input.", "g_per_cm3": 2.71}, "pressure": {"method": "The static pressure at that density, in r²SCAN+rVV10 by our DFT code.", "known_error": "It was within 1.5 GPa of VASP's in 19 films. It depends on the quench, and isn't a prediction of a deposited film's stress.", "gpa": 1.9}, "thermal_conductivity": {"method": "Calculated by the harmonic theory of Allen and Feldman, in r²SCAN+rVV10 without spin, by our plane-wave PAW DFT code. That relaxed the cell's atoms again at its volume, to 0.003 eV/Å, and found its force constants by perturbation theory, at 500 eV and the k-point (¼, ¼, ¼). They were interpolated to 4×4×4 wavevectors. The long-ranged forces of the Born charges are left out in this cell, where the filled and empty levels at that k-point, which may be a defect's, lie within 0.5 eV, and the levels there are smeared by 0.05 eV. A mode's diffusivity sums its couplings to the others by the heat flux, and we gave that sum's delta function a Gaussian's standard deviation of 2.2 meV, which is four spacings of the lower half of the modes. The modes have Bose–Einstein statistics, and the structure is frozen at every temperature. Anharmonicity, the long free paths of sound waves, any electrons' heat and a film's interfaces are left out.", "known_error": "It failed its check, and can read far too low. For 17 films of silicon nitride, silicon and carbon at room temperature, it gave a median 0.7 of the measured value, and 0.4 to 1.0 for eight in ten. It told them apart no better than one constant does. Hydrogenated silicon came out at a third of the measured value, and a bulk diamond-like carbon at under a tenth. Three carbon films read 0.8 to 1.5 at room temperature, and 0.4 to 0.9 at 100 K.", "cautions": ["Some of these results are doubtful; see the notes after them."], "at_300_k_w_per_m_k": 1.18, "along_x_y_and_z_at_300_k_w_per_m_k": [1.16, 1.16, 1.21], "by_temperature_w_per_m_k": {"100 K": 0.386, "150 K": 0.646, "200 K": 0.864, "250 K": 1.04, "300 K": 1.18, "400 K": 1.37, "500 K": 1.49, "600 K": 1.56}, "notes_on_the_results": {"cautions": ["In this cell, halving or doubling the Gaussian changes the value at 100 K by 13%."]}}, "notes_on_the_results": {"remarks": ["3 of the 6 melts ended with crystallites or stacked layers, and are left out."]}, "run_times": ["r²SCAN+rVV10 relaxation, perturbation theory and Allen–Feldman sums in our DFT code (109 atoms): 375 s on 16 vCPUs (AMD EPYC)."]}